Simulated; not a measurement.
{"material": "Zn0.67Mg0.33O with Se on 8.33% of the anion sites, stress-free", "wanted": "its permittivity, stiffness and piezoelectric constants", "series": ["Zn0.67Mg0.33O with n Se on anion sites, in a cell of 48 formula units, stress-free: the number n changes"], "method": "Plane-wave PAW DFT in our DFT code, at 0 K, in a neutral periodic cell of 48 formula units, Zn32Mg16O44Se4, with a smooth cutoff centred at 570 eV (510 in HSE06). Structures were searched with the learned potential PET-MAD, and relaxed on the forces of r²SCAN+rVV10. The cations are in one fixed quasi-random arrangement. Vacancies and guest anions are on the lowest sites that a search of the stress-free phase found. The cell's a and c are relaxed, and it keeps its hexagonal shape. Values in r²SCAN, PBEsol, LDA and HSE06 are each relaxed again in that functional, on its own lattice. Gaps are between the last filled and the first empty level on four k-points that include Γ, after a search for lower electronic states. Optical permittivities and Born charges are by perturbation theory, on k-points that our DFT code refines. The ions' harmonic response, the stiffness and the Berry phases are by finite differences on a shifted 2×2×2 k-mesh, and in HSE06 on those four points.", "definitions": "Permittivities are relative and at fixed strain, stiffnesses are at fixed field, and piezoelectric constants are the proper ones. All are those of one domain, with no part from moving walls, hopping defects or a change of phase. Axis 3 is c, from a cation to the anion that it bonds along c, and the tensors are averaged about it. d33f = e33/C33 and e31f = e31 − e33·C13/C33 are a clamped film's, kt² = e33²/(e33² + ε₀·ε33·C33), and the sound speed is the longitudinal one at open circuit. The effective polar frequency is that at which one vibration with all the Born charges' strength would give the ions' part of the permittivity. The shifts are means along axis 3, for a field or a strain along it, and linearity is tested only there. Coordinations are Hoppe's effective ones.", "known_errors": ["Mean errors of r²SCAN+rVV10 against measurements at room temperature, with marks that were set beforehand: undoped wurtzites' stiffness, 5% on 15 values (mark 10%); undoped wurtzites' piezoelectric constants, 17% on 6 values (mark 20%); undoped wurtzites' static permittivity, 8% on 5 values (mark 15%); d33 in wurtzite alloys other than AlScN, 57% on 4 values (mark 30%), which misses; their gain in d33, 37% on 6 changes with doping (mark 50%); wurtzites' optical permittivity, 12% on 11 values (mark 10%) and 37% on 5 changes with doping (mark 50%), which misses.", "For ZnO and its alloys alone, the sizes were off by these amounts: static permittivity +12 to +18% (2 values); constants e +9 to +43% (3 values); constants d +71 to +122% (2 values); stiffness −19 to +14% (5 values); optical permittivity +13 to +20% (7 values).", "Most alloys' measured values are films' or resonators', and laboratories differ by up to about half, so that error may not all be the method's. Strained films, GaN's piezoelectric constants and hosts other than AlN, GaN and ZnO weren't checked against measurements.", "Against denser k-meshes, in three alloys, the semilocal permittivities, stiffnesses and e33 moved by 0.2% at most, and the shears' e by under 2%.", "In 8 polar cells VASP, along our DFT code's patterns of shifts, differed on average by 12.6% in the ions' part of ε33, 1.2% in e33 and 0.3% in C33.", "In 12 nitride alloys, the standard deviation between two or three quasi-random arrangements was 0 to 8% in e33, 1 to 12% in d33f and 0 to 5% in ε33."], "phases": {"wurtzite": {"static_permittivity_33": {"r²SCAN+rVV10": 9.15, "r²SCAN": 9.24, "PBEsol": 10.09, "LDA": 9.57, "HSE06": 8.97}, "static_permittivity_11": {"r²SCAN+rVV10": 7.91, "r²SCAN": 7.99, "PBEsol": 8.71, "LDA": 8.29, "HSE06": 7.71}, "optical_permittivity_33": {"r²SCAN+rVV10": 4.12, "r²SCAN": 4.09, "PBEsol": 4.67, "LDA": 4.58, "HSE06": 3.76}, "optical_permittivity_11": {"r²SCAN+rVV10": 3.98, "r²SCAN": 3.95, "PBEsol": 4.5, "LDA": 4.41, "HSE06": 3.64}, "e33_C_per_m2": {"r²SCAN+rVV10": 1.38, "r²SCAN": 1.32, "PBEsol": 1.34, "LDA": 1.41, "HSE06": 1.25}, "e31_C_per_m2": {"r²SCAN+rVV10": -0.58, "r²SCAN": -0.55, "PBEsol": -0.56, "LDA": -0.59, "HSE06": -0.51}, "e15_C_per_m2": {"r²SCAN+rVV10": -0.46, "r²SCAN": -0.43, "PBEsol": -0.44, "LDA": -0.47, "HSE06": -0.4}, "d33_pm_per_V": {"r²SCAN+rVV10": 13.9, "r²SCAN": 13.0, "PBEsol": 14.1, "LDA": 14.1, "HSE06": 11.7}, "d31_pm_per_V": {"r²SCAN+rVV10": -6.5, "r²SCAN": -6.0, "PBEsol": -6.6, "LDA": -6.6, "HSE06": -5.3}, "d15_pm_per_V": {"r²SCAN+rVV10": -11.4, "r²SCAN": -10.5, "PBEsol": -11.7, "LDA": -11.9, "HSE06": -9.3}, "d33f_pm_per_V": {"r²SCAN+rVV10": 7.25, "r²SCAN": 6.97, "PBEsol": 7.41, "LDA": 7.2, "HSE06": 6.59}, "e31f_C_per_m2": {"r²SCAN+rVV10": -1.29, "r²SCAN": -1.21, "PBEsol": -1.24, "LDA": -1.33, "HSE06": -1.1}, "thickness_coupling_kt2_percent": {"r²SCAN+rVV10": 11.0, "r²SCAN": 10.1, "PBEsol": 10.0, "LDA": 10.7, "HSE06": 9.4}, "C33_GPa": {"r²SCAN+rVV10": 190, "r²SCAN": 189, "PBEsol": 181, "LDA": 196, "HSE06": 189}, "C11_GPa": {"r²SCAN+rVV10": 191, "r²SCAN": 189, "PBEsol": 180, "LDA": 195, "HSE06": 190}, "C12_GPa": {"r²SCAN+rVV10": 110, "r²SCAN": 106, "PBEsol": 103, "LDA": 114, "HSE06": 102}, "C13_GPa": {"r²SCAN+rVV10": 98, "r²SCAN": 94, "PBEsol": 92, "LDA": 103, "HSE06": 90}, "C44_GPa": {"r²SCAN+rVV10": 40, "r²SCAN": 41, "PBEsol": 38, "LDA": 40, "HSE06": 44}, "sound_speed_along_c_km_per_s": {"r²SCAN+rVV10": 6.61, "r²SCAN": 6.59, "PBEsol": 6.43, "LDA": 6.61, "HSE06": 6.59}, "gap_eV": {"r²SCAN+rVV10": 1.8, "r²SCAN": 1.83, "PBEsol": 1.24, "LDA": 1.32, "HSE06": 2.75}, "lattice_constants_A": {"r²SCAN+rVV10": [3.296, 5.266], "r²SCAN": [3.305, 5.282], "PBEsol": [3.302, 5.281], "LDA": [3.261, 5.22], "HSE06": [3.315, 5.291]}, "what_explains_them_in_r²SCAN+rVV10": {"c_over_a": 1.598, "mean_u": 0.3822, "least_and_most_buckling_of_a_column_A": [0.2, 0.69], "volume_per_cation_site_A3": 24.77, "density_g_per_cm3": 4.89, "by_element": {"Zn": {"coordination": 3.7, "bond_A": 1.99, "bader_charge_e": 1.22, "born_charge_11_33_e": [2.02, 2.1], "shift_against_O_pm_per_MV_per_cm": 0.34, "shift_against_O_pm_per_percent_of_strain": 1.24}, "Mg": {"coordination": 4.0, "bond_A": 1.976, "bader_charge_e": 1.74, "born_charge_11_33_e": [1.95, 2.04], "shift_against_O_pm_per_MV_per_cm": 0.29, "shift_against_O_pm_per_percent_of_strain": 1.49}, "Se": {"coordination": 4.2, "bond_A": 2.379, "bader_charge_e": -0.91, "born_charge_11_33_e": [-1.33, -1.65], "shift_against_O_pm_per_MV_per_cm": 0.15, "shift_against_O_pm_per_percent_of_strain": -0.25}, "O": {"coordination": 4.0, "bond_A": 1.979, "bader_charge_e": -1.44, "born_charge_11_33_e": [-2.05, -2.12]}}, "vacancies'_and_guest_anions'_sites": [{"what": "Se", "bonded_sites": ["Zn", "Zn", "Zn", "Zn"]}, {"what": "Se", "bonded_sites": ["Zn", "Zn", "Zn", "Zn"]}, {"what": "Se", "bonded_sites": ["Zn", "Zn", "Zn", "Zn"]}, {"what": "Se", "bonded_sites": ["Zn", "Zn", "Zn", "Zn"]}], "effective_polar_frequency_11_33_per_cm": [416, 381], "ions'_part_of_the_permittivity_33": {"linear": 5.03, "between fields of ±1 MV/cm": 5.03}, "with_the_ions_clamped": {"e33_C_per_m2": -0.46, "C33_GPa": 277}, "ions'_part_of_e33_C_per_m2": {"linear": 1.84, "between strains of ±0.5%": 1.84}}}}, "changes": {"from": "ZnO with Mg on 33.3% of the cation sites, stress-free", "the wurtzite phase's static permittivity along c": {"r²SCAN+rVV10": 0.93, "r²SCAN": 0.92, "PBEsol": 1.07, "LDA": 1.08, "HSE06": 0.91, "methods_agree_on_the_sign": "yes"}, "the wurtzite phase's e33, in C/m²": {"r²SCAN+rVV10": -0.07, "r²SCAN": -0.07, "PBEsol": -0.04, "LDA": -0.04, "HSE06": -0.06, "methods_agree_on_the_sign": "yes"}, "the wurtzite phase's d33 with its plane clamped, in pm/V": {"r²SCAN+rVV10": -0.1, "r²SCAN": -0.07, "PBEsol": 0.15, "LDA": 0.18, "HSE06": -0.06, "methods_agree_on_the_sign": "no"}, "the wurtzite phase's thickness coupling kt², in %": {"r²SCAN+rVV10": -1.8, "r²SCAN": -1.6, "PBEsol": -1.2, "LDA": -1.2, "HSE06": -1.5, "methods_agree_on_the_sign": "yes"}, "the wurtzite phase's C33, in GPa": {"r²SCAN+rVV10": -7, "r²SCAN": -8, "PBEsol": -9, "LDA": -10, "HSE06": -9, "methods_agree_on_the_sign": "yes"}}, "r²SCAN+rVV10_structure_of_the_wurtzite_phase": {"cell_A": [[9.887, 0.0, 0.0], [0.0, 11.416, 0.0], [0.0, 0.0, 10.532]], "fractional_positions": {"Zn": "0.0001 0.0009 0.9549; 0.1721 0.2467 0.0059; 0.9986 0.1989 0.2534; 0.9983 0.0023 0.4521; 0.1702 0.2588 0.5012; 0.0043 0.2047 0.7533; 0.1984 0.4102 0.7697; 0.9998 0.6717 0.2415; 0.1950 0.9023 0.2563; 0.0049 0.5045 0.4629; 0.0017 0.6957 0.7637; 0.1948 0.9087 0.7538; 0.3356 0.1682 0.2544; 0.4999 0.4095 0.2550; 0.4776 0.2607 0.5145; 0.3421 0.5030 0.0078; 0.4985 0.7491 0.0047; 0.5026 0.9137 0.2547; 0.4971 0.7409 0.5044; 0.4928 0.9066 0.7576; 0.8319 0.2491 0.9941; 0.6669 0.1644 0.2180; 0.6647 0.9676 0.5152; 0.8564 0.2720 0.5143; 0.6638 0.1627 0.7462; 0.8034 0.4163 0.7706; 0.6573 0.5024 0.0075; 0.8015 0.8998 0.2536; 0.6676 0.4955 0.5001; 0.8345 0.7377 0.5019; 0.6620 0.6615 0.7531; 0.8072 0.9032 0.7555", "Mg": "0.1725 0.4220 0.2395; 0.0017 0.5027 0.9956; 0.1703 0.7509 0.0041; 0.1656 0.7515 0.5023; 0.3336 0.0003 0.0068; 0.4974 0.2511 0.9934; 0.3373 0.0002 0.4994; 0.3340 0.1600 0.7538; 0.4997 0.4160 0.7524; 0.3387 0.6637 0.2556; 0.3296 0.5018 0.5024; 0.3349 0.6614 0.7544; 0.6639 0.9969 0.9915; 0.8291 0.4222 0.2384; 0.8296 0.7482 0.0034; 0.6603 0.6615 0.2551", "Se": "0.9981 0.0008 0.1863; 0.9977 0.0064 0.6822; 0.0022 0.4999 0.6894; 0.6703 0.1619 0.4417", "O": "0.1745 0.2566 0.1922; 0.0065 0.1819 0.4391; 0.1733 0.4192 0.4273; 0.1821 0.2549 0.6915; 0.0033 0.1774 0.9375; 0.1746 0.4167 0.9556; 0.0014 0.5018 0.1873; 0.1763 0.7419 0.1909; 0.0034 0.6735 0.4305; 0.1759 0.9141 0.4404; 0.1759 0.7487 0.6922; 0.0008 0.6740 0.9505; 0.1762 0.9135 0.9399; 0.3434 0.0018 0.1948; 0.4960 0.2504 0.1806; 0.3278 0.1668 0.4439; 0.4943 0.4203 0.4449; 0.3446 0.0001 0.6874; 0.4946 0.2508 0.7033; 0.3336 0.1627 0.9414; 0.4997 0.4168 0.9393; 0.3411 0.5018 0.1947; 0.5000 0.7481 0.1945; 0.3290 0.6650 0.4439; 0.4957 0.9046 0.4432; 0.3430 0.5003 0.6908; 0.4978 0.7448 0.6940; 0.3335 0.6660 0.9427; 0.4951 0.9138 0.9448; 0.6571 0.9947 0.1778; 0.8303 0.2594 0.1805; 0.8336 0.4243 0.4270; 0.6525 0.9939 0.7012; 0.8241 0.2584 0.7009; 0.6647 0.1649 0.9405; 0.8270 0.4210 0.9551; 0.6589 0.4997 0.1944; 0.8231 0.7386 0.1899; 0.6641 0.6618 0.4433; 0.8276 0.9006 0.4386; 0.6562 0.4995 0.6894; 0.8248 0.7444 0.6918; 0.6639 0.6661 0.9429; 0.8263 0.9102 0.9396"}}, "run_times": ["one phase's search with PET-MAD, and its r²SCAN+rVV10 relaxations in our DFT code, 2 runs (96 atoms): 598 to 2,919 s each on 8 vCPUs (AMD EPYC, Intel Xeon).", "r²SCAN+rVV10 relaxations and responses to fields and strains, for 1 phase, in our DFT code (96 atoms): 133 s on one H100.", "the phases relaxed again in r²SCAN, in our DFT code, with steps from PET-MAD (96 atoms): 110 s on 8 vCPUs (Intel Xeon).", "r²SCAN relaxations and responses to fields and strains, for 1 phase, in our DFT code (96 atoms): 91 s on one H100.", "the phases relaxed again in PBEsol, in our DFT code, with steps from PET-MAD (96 atoms): 41 s on 8 vCPUs (Intel Xeon).", "PBEsol relaxations and responses to fields and strains, for 1 phase, in our DFT code (96 atoms): 80 s on one H100.", "the phases relaxed again in LDA, in our DFT code, with steps from PET-MAD (96 atoms): 44 s on 8 vCPUs (AMD EPYC).", "LDA relaxations and responses to fields and strains, for 1 phase, in our DFT code (96 atoms): 71 s on one H100.", "HSE06 relaxations and responses to fields and strains, for 1 phase, in our DFT code (96 atoms): 277 s on one H100."]}